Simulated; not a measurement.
{"formula": "RhPdAs", "space_group": "F-43m", "property": "optical response and colour of a metal", "method": {"name": "r²SCAN", "program": "dft", "known_error": "In our tests on 21 metals, its reflectance near 633 nm missed the measured one by 4 percentage points in the median, but by 19 to 28 in copper, TiN and AuAl₂, and in an earlier test by 38 in VN."}, "notes": ["The spectrum is that of independent particles, without local fields or spin–orbit coupling. The free electrons' damping isn't calculated, but taken as 0.1 eV. The transitions between bands are smeared by 0.1 eV, and their lifetimes, which would smooth peaks and dips, are left out.", "A reflectance is a flat surface's at normal incidence, and the colour is that of its mirror reflection in daylight. They and ε are means over polarisations. The film is free-standing and has that mean ε, and the sunlight is AM1.5G. The sphere is far smaller than the wavelength, and a value for a range is a mean over photon energy. The dip is the lowest clear local minimum from 390 to 750 nm, and its place is only rough.", "The lowest plasmon is taken as the first energy at which ε₁ rises through zero with an ε₂ under 2, or under 5 if that zero is sharp. The strongest peak of energy loss can lie far higher. Over 8 eV ε₁ often grazes zero, so the plasmon can be many eV wide, and another zero could have counted. Its energy hasn't been tested against measurement."], "caution": "The crystal's structure or ground state is in some doubt; see the notes after the results.", "values": {"unscreened_plasma_energy_of_free_electrons_eV": 5.11, "lowest_plasmon_eV": 16.56, "interband_onset_eV": null, "reflectance_percent": {"450 nm": 37, "550 nm": 42, "633 nm": 57, "650 nm": 59}, "permittivity_at_633_nm": {"ε1": -5.5, "ε2": 14}, "dip_in_reflectance": {"wavelength_nm": 420, "reflectance_percent": 37}, "interband_ε2": {"0.5 eV": 25, "0.75 eV": 21, "1 eV": 27, "1.25 eV": 23, "1.5 eV": 21, "2 eV": 13, "3 eV": 10, "5 eV": 7.8}, "plasmonic_quality_−ε1/ε2_at_633_nm": 0.39, "colour_CIELAB": {"L*": 73, "a*": 9, "b*": 9, "C*": 13}, "sunlight_absorbed_by_an_opaque_piece_percent": 44, "daylight_through_a_10_nm_film_percent": 39, "absorption_of_a_small_sphere_in_water_um2_per_um3": {"400 to 700 nm": 19, "700 to 1350 nm": 6.2}, "mean_interband_ε2_from_800_to_2500_nm": 23}, "structure": {"cell": {"a": 5.772}, "sites": [["Rh", "4a", 0, 0, 0], ["Pd", "4b", 0.5, 0.5, 0.5], ["As", "4c", 0.25, 0.25, 0.25]], "relaxed_in": "r²SCAN", "starting_structure": "a calculated one from the Alexandria database"}, "ground_state": {"method": "r²SCAN", "program": "dft", "energy_above_hull_meV_per_atom": 85, "magnetic_order": "none"}, "notes_on_the_results": {"notes": ["The mean ε₁ first rises through zero at 2.28 eV, but with an ε₂ of 9.6 that is too damped to count as a plasmon. The lowest zero that is sharp, or has little loss, is the plasmon at 16.56 eV.", "Up to 8 eV, the mean ε₂ of the transitions between bands has local peaks of 27 at 1.0 eV and 13 at 3.4 eV. It is already over 1 at 0.3 eV, the lowest energy that is looked at, so no onset is given. A clear window, in which it stays under 1 just above the plasmon, is looked for only where the plasmon lies under 5 eV.", "Between 0.5 and 5 eV, a small sphere of it in water absorbs with its most prominent peak at 2.22 eV, where its cross-section for each volume is 23 μm² per μm³ and ε is −1.0 + 9.8i. By 5 eV that cross-section has risen further, to 67. The sphere's plasmon needs ε₁ near −3.5 and a small ε₂.", "The remaining notes are on the crystal's structure and ground state.", "The crystal lies 85 meV per atom above another structure of this formula, one from our own calculations in space group Pnma."]}, "run_times": {"this_property": ["r²SCAN single point with independent-particle optics (3 atoms, 11×11×11 k-mesh, 53 bands, k·p interpolation between the k-points): 47 s on 4 vCPUs (Intel Xeon)."]}}